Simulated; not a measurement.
{"formula": "AgNb2Se4", "space_group": "P3m1", "property": "optical response and colour of a metal", "method": {"name": "r²SCAN+rVV10", "program": "dft", "known_error": "In our tests on 21 metals, its reflectance near 633 nm missed the measured one by 4 percentage points in the median, but by 19 to 28 in copper, TiN and AuAl₂, and in an earlier test by 38 in VN."}, "notes": ["The spectrum is that of independent particles, without local fields or spin–orbit coupling. The free electrons' damping isn't calculated, but taken as 0.1 eV. The transitions between bands are smeared by 0.1 eV, and their lifetimes, which would smooth peaks and dips, are left out.", "A reflectance is a flat surface's at normal incidence, and the colour is that of its mirror reflection in daylight. They and ε are means over polarisations. The film is free-standing and has that mean ε, and the sunlight is AM1.5G. The sphere is far smaller than the wavelength, and a value for a range is a mean over photon energy.", "Local fields would change ε most for light polarised perpendicular to its layers.", "The lowest plasmon is taken as the first energy at which ε₁ rises through zero with an ε₂ under 2, or under 5 if that zero is sharp. The strongest peak of energy loss can lie far higher."], "structure": {"cell": {"a": 3.498, "c": 14.078}, "sites": [["Ag", "1a", 0, 0, 0], ["Nb", "1a", 0, 0, 0.2522], ["Nb", "1b", "1/3", "2/3", 0.7047], ["Se", "1a", 0, 0, 0.5895], ["Se", "1a", 0, 0, 0.8214], ["Se", "1b", "1/3", "2/3", 0.1338], ["Se", "1b", "1/3", "2/3", 0.3675]], "relaxed_in": "r²SCAN+rVV10", "starting_structure": "a calculated one, made by putting other elements into a structure from the Materials Project or the Crystallography Open Database and relaxing it with the learned potential PET-OMat"}, "values": {"unscreened_plasma_energy_of_free_electrons_eV": 2.34, "least_unscreened_plasma_energy_over_polarisations_eV": 1.44, "polarisation_of_plasmon_and_onset": "across c", "lowest_plasmon_eV": 0.74, "interband_onset_eV": null, "width_of_clear_window_above_plasmon_eV": 0.32, "reflectance_percent": {"450 nm": 42, "550 nm": 40, "633 nm": 34, "650 nm": 33}, "permittivity_at_633_nm": {"ε1": 13, "ε2": 3.6}, "interband_ε2": {"0.5 eV": 0.1, "0.75 eV": 0.08, "1 eV": 2.6, "1.25 eV": 5.3, "1.5 eV": 4.8, "2 eV": 3.9, "3 eV": 9.9, "5 eV": 13}, "colour_CIELAB": {"L*": 69, "a*": -4, "b*": -4, "C*": 6}, "sunlight_absorbed_by_an_opaque_piece_percent": 66, "daylight_through_a_10_nm_film_percent": 39, "width_of_hyperbolic_range_eV": 0.2, "absorption_of_a_small_sphere_in_water_um2_per_um3": {"400 to 700 nm": 8.4, "700 to 1350 nm": 2.9}, "mean_interband_ε2_from_800_to_2500_nm": 2.6}, "ground_state": {"method": "r²SCAN+rVV10", "program": "dft", "energy_above_hull_meV_per_atom": 38, "magnetic_order": "none"}, "notes_on_the_results": {"notes": ["The free electrons' plasma energy is 2.34 eV (2.7 across c and 1.4 along c). The plasmon is given for light polarised across c, where the crystal conducts best. With the transitions between bands, the lowest plasmon lies at 0.74 eV, where that polarisation's ε₁ rises through zero and ε₂, with the free electrons' part, is 1.7. By axis, the lowest plasmons are: 0.74 eV across c and 0.46 eV along c.", "Up to 8 eV, the mean ε₂ of the transitions between bands has local peaks of 5.2 at 1.3 eV, 15 at 2.7 eV and 13 at 4.4 eV. For light polarised across c, the ε₂ of the transitions between bands is already over 1 at 0.3 eV, the lowest energy that is looked at, so no onset is given. But it falls under 1 higher up. Counting only energies below 5 eV, it stays there longest from 0.38 eV, and that stretch ends at 1.06 eV. It stays under 1 from the plasmon up to 1.06 eV, which is a clear window of 0.32 eV.", "Between 0.5 and 5 eV, a small sphere of it in water absorbs with its most prominent peak at 0.67 eV, where its cross-section for each volume is 20 μm² per μm³ and ε is −3.3 + 2.3i for the polarisation that absorbs most. By 5 eV that cross-section has risen further, to 35. The sphere's plasmon needs ε₁ near −3.5 and a small ε₂.", "From 0.49 eV to 0.69 eV the crystal is hyperbolic: ε₁ is negative for one polarisation and positive for another, and in both larger in size than ε₂. The loss matters least at 0.54 eV, where ε is −13 + 4.4i across c and 4.2 + 1.4i along c. Its lower end is set by the positive ε₁, and just beyond it ε is 1.4 + 2.0i along c. Its upper end is set by the negative ε₁, and just beyond it ε is −1.8 + 2.1i across c."]}, "run_times": {"this_property": ["r²SCAN+rVV10 single point with independent-particle optics (7 atoms, 441 k-points, 108 bands, k·p interpolation between the k-points): 70 s on 4 vCPUs (AMD EPYC)."]}}